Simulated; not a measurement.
{"fragment": "W(CO)3", "formula": "WC3O3", "face": "tetragonal WSi₂(112)", "about": "Part of a network of reactions for the thermal atomic layer deposition of WSi2 on itself. The slab was cut from the crystal at rev-vdW-DF2's lattice (a = 3.226, c = 7.858 Å), and is 8.4 Å thick, with its lowest 57% of atoms held and Si outermost. In rev-vdW-DF2 it had the lowest surface energy of 19 endings of 9 low-index faces that aren't polar, each in its smallest cell, at chemical potentials midway between those of the film's equilibria with its two neighbouring solids. In rev-vdW-DF2's tests of this slab with Cl, CO and an adatom, a finer k-mesh than the energies' moved an energy of adsorption by up to 0.005 eV (0.3%), a wider cell (where the site was the same) by 0.04 eV (2.4%), and more held layers by 0.09 eV (5.5%), where the percentages are of those energies' mean size. Its outer atoms shift off their symmetric places, in patterns that lie within 0.02 eV a cell of one another. The film is taken to be this form of the crystal, though it may grow in another, or be amorphous.", "method": "Plane-wave PAW DFT. rev-vdW-DF2 made the structures and vibrations, from starts that learned potentials proposed, and r²SCAN+rVV10, optB88-vdW and RPBE are single points on those structures. optB88-vdW is close kin to rev-vdW-DF2, so their agreement shows little, and RPBE has no dispersion, so it binds large fragments too weakly. A star marks what is adsorbed. Each fragment is alone in its cell on a clean face, where a film that grows is crowded and rough. Energies are electronic, with no zero-point energy unless they say so. The slab is W24Si60, with its lowest 48 atoms held, in a cell of 1.24 nm² by 25 Å, with a dipole correction. Its k-mesh is 2×2 shifted for structures and 3×3 for energies, which are extrapolated from a Gaussian smearing of 0.2 eV. Each energy had a search for lower electronic states. rev-vdW-DF2's also tested for a magnet, and the other methods have spin only where it found one. Free molecules and solids were relaxed in rev-vdW-DF2 too, in cells and meshes of their own, and each method has one cutoff for them and the slab. Atoms count as bonded within 1.22 times the sum of their covalent radii plus 0.1 Å, and hollows of different stacking aren't told apart. Wavenumbers are with the slab held still, so by the reduced mass the stretch of a bond to one of its atoms is too low, by up to about half where that atom is much the lighter.", "search": "The learned potential PET-MAD relaxed 112 starts, which were made by docking it at random sites. It then tried 96 changes to the lowest. Another learned potential relaxed 144 more starts. DFT relaxed 4 of the proposed structures.", "known_errors": ["Against 9 binding energies of H, O and small molecules on Ru, Rh and Ir, derived from measurements, the mean absolute error was 0.33 eV (29% of the mean size) in rev-vdW-DF2, 0.49 (43%) in r²SCAN+rVV10, 0.33 (29%) in optB88-vdW and 0.29 (25%) in RPBE. In rev-vdW-DF2, all of them were too strong. RPBE's error is mostly that of NH₃ and two alkanes, which it binds too weakly or not at all. In rev-vdW-DF2, 7 differences between them of over 0.2 eV (0.61 on average) were 25% off, and 100% had the right sign. So rev-vdW-DF2 missed our pass mark (0.2 eV and 25%, with differences under 50% off and 85% right in sign). Trends between faces are barely tested. No measured case had a halogen, a precursor or a large ligand, or was on Mo or a compound.", "In all 26 whole reactions that were checked against tabulated enthalpies (of metal halides, carbonyls and RuO₄), all four methods put the way from the gaseous precursor to the film too far uphill, by a mean 1.6 to 1.9 eV a molecule (47% to 57% of the mean size). Their spread doesn't show this error, and how it's shared among the steps is unknown.", "A random 75 early fragments were searched again, about three times as hard and from another seed. In rev-vdW-DF2 that found a state over 0.1 eV lower (3% of a mean formation energy) in 6 of them, by at most 0.8 eV. The larger ones among them had had about 50 to 65 starts on PET-MAD, where later ones have 112."], "first_starts_that_became_something_else_on_PET-MAD": {"W(CO)2* + CO*": 1, "WOC(CO)2*": 1, "WC(CO)2* + O*": 1}, "formation_energy_eV": {"reaction": "W(solid) + 3 CH4(g) + 3 H2O(g) → W(CO)3* + 9 H2(g)", "rev-vdW-DF2": 4.0, "r²SCAN+rVV10": 4.7, "optB88-vdW": 3.76, "RPBE": 4.89, "range": "1.13 eV, 26% of their mean size (0.94 eV without RPBE)", "signs": "agree"}, "in_rev-vdW-DF2": {"bonded": "W to 5 Si and 2 W", "bonds_to_the_slab_Å": {"W1–Si(s)": [2.67, 2.68, 2.7, 2.75, 2.76], "W1–W(s)": [3.32, 3.33]}, "own_bonds_Å": {"W1–C2": 2.01, "C2–O3": 1.16, "W1–C4": 2.0, "C4–O5": 1.16, "W1–C6": 2.01, "C6–O7": 1.16}, "bader_charge_e": -0.05, "bader_charges_e": {"W1": 0.97, "C2": 0.78, "O3": -1.11, "C4": 0.76, "O5": -1.1, "C6": 0.78, "O7": -1.11}, "work_function_eV": {"clean": 4.63, "with_it": 4.93}, "d_band_centre_of_the_bonded_atoms_when_clean_eV": -0.31, "largest_move_of_a_slab_atom_Å": 0.34, "wavenumbers_cm-1": "29 54 61 85 87 95 96 111 127 391 415 434 451 452 456 499 500 529 1937 1939 1981", "poses_and_their_eV_above_it_on_the_structures_mesh": [["W to 5 Si and 2 W", 0.0], ["W to 5 Si and 2 W; C to 2 Si and 1 W; O to 1 Si", 0.33]], "structure_Å": "W1 0.00 0.00 0.91; C2 1.57 -0.36 2.11; O3 2.46 -0.54 2.83; C4 -1.10 -1.07 2.20; O5 -1.74 -1.68 2.94; C6 -0.30 1.59 2.09; O7 -0.45 2.50 2.80; Si(s) 0.02 0.03 -1.76; W(s) -0.76 2.46 -1.20; W(s) 2.46 -0.73 -1.20; Si(s) -1.62 -1.63 -0.52; Si(s) 1.65 1.67 -0.39; Si(s) -2.42 0.93 -0.03; Si(s) 0.95 -2.42 -0.02"}, "run_times": ["a search for a fragment's poses with the learned potential PET-MAD (91 atoms): 1,002 s on 16 vCPUs (AMD EPYC).", "relaxations with a learned potential, and not DFT (91 atoms): 52 s on one shared H100.", "rev-vdW-DF2 relaxation of a slab, 5 runs (84 to 91 atoms): 26 to 255 s each on 16 vCPUs (AMD EPYC).", "rev-vdW-DF2 single point on a slab, with a search for lower electronic states, 3 runs (84 to 91 atoms): 16 to 288 s each on 16 vCPUs (AMD EPYC).", "r²SCAN+rVV10 single point on a slab, with a search for lower electronic states, 2 runs (84 to 91 atoms): 82 to 154 s each on 16 vCPUs (AMD EPYC).", "optB88-vdW single point on a slab, with a search for lower electronic states, 2 runs (84 to 91 atoms): 29 to 52 s each on 16 vCPUs (AMD EPYC).", "RPBE single point on a slab, with a search for lower electronic states, 2 runs (84 to 91 atoms): 19 to 54 s each on 16 vCPUs (AMD EPYC).", "rev-vdW-DF2 force constants of an adsorbate by finite differences in the DFT code, 2 runs (91 atoms): 338 to 352 s each on 16 vCPUs (AMD EPYC)."]}